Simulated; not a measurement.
{"formula": "Sr2Sb", "space_group": "P4/nmm", "property": "effective masses", "method": {"name": "r²SCAN+rVV10 without spin–orbit coupling or phonons, as the bare bands' conductivity masses, averaged over each edge's carriers at 300 K", "program": "The DFT code and BoltzTraP2 26.3.1", "known_error": "We have no test on magnets, whose masses depend strongly on the functional."}, "notes": ["A carrier's mass is the harmonic mean over directions.", "The distance to the next band is the least at one k-point, among the states within 0.1 eV of the edge.", "Spin–orbit coupling on its heavy atoms can change the masses markedly.", "The moments are held in their order, which a real crystal may have lost at 300 K. Another order, even of nearly the same energy, can halve or double a heavy mass.", "The remaining notes are on the crystal's structure and ground state.", "r²SCAN+rVV10 can choose the wrong magnetic order, or give one to a crystal that really has none."], "caution": "The crystal's structure or ground state is in some doubt; see the notes after the results.", "values": {"electron_mass_mₑ": 0.65, "electron_masses_by_direction_mₑ": {"in the ab plane": 0.78, "along c": 0.49}, "electron_density_of_states_mass_mₑ": 1.0, "effective_density_of_conduction_states_at_300_K_per_cm3": 2.7e+19, "distance_to_the_next_conduction_band_of_its_spin_eV": 0.0, "hole_mass_mₑ": 0.8, "hole_masses_by_direction_mₑ": {"in the ab plane": 0.85, "along c": 0.72}, "hole_density_of_states_mass_mₑ": 2.1, "effective_density_of_valence_states_at_300_K_per_cm3": 7.4e+19, "distance_to_the_next_valence_band_of_its_spin_eV": 0.74}, "structure": {"origin_choice": 2, "cell": {"a": 4.94, "c": 9.032}, "sites": [["Sr", "2a", 0.75, 0.25, 0], ["Sr", "2c", 0.25, 0.25, 0.3571], ["Sb", "2c", 0.25, 0.25, 0.7298]], "relaxed_in": "r²SCAN+rVV10", "starting_structure": "a calculated one from the Alexandria database"}, "ground_state": {"method": "r²SCAN+rVV10", "program": "dft", "energy_above_hull_meV_per_atom": 64, "magnetic_order": "antiferromagnetic"}, "notes_on_the_results": {"notes": ["Two bands of one spin meet at the conduction bottom, to within 5 meV.", "The magnetic cell is twice as large as the crystal's primitive cell. That folds the bands, so the next band can be the same one, brought from another wavevector.", "The remaining notes are on the crystal's structure and ground state.", "Another structure of this formula, one from the Materials Project in space group I4/mmm, lies 33 meV per atom below the crystal.", "In r²SCAN+rVV10, a gap as narrow as this crystal's is often half the real one, or less."]}, "run_times": {"this_property": ["r²SCAN+rVV10 single point with band energies, 7 runs (12 atoms, 196 k-points, spin-polarised): from 15 s (bands at 1 k-point) to 50 s (bands at 320 k-points) on 16 vCPUs, summing to 4.0 min.", "BoltzTraP2, band interpolation and Boltzmann transport (12 atoms, 12 bands, 546 irreducible k-points): 11 s on 4 vCPUs (Intel Xeon).", "Together these used 64 vCPU-minutes."]}}